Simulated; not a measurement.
{"formula": "RbH2PO2", "space_group": "Pnma", "property": "phonon spectrum", "method": {"name": "harmonic phonons by finite displacements in r²SCAN", "program": "The DFT code for the forces and phonopy 4.13 for the interpolation, with our own scripts for the force constants and sums", "known_error": "In our tests of r²SCAN on insulators without moments, the highest optical frequency at Γ, without any longitudinal shift, was typically 1.3% from the measured one (91 crystals) and the entropy at 298 K 1.2% (62), with nine in ten within about 6 and 4%, but one soft polar mode was 30% too low."}, "notes": ["The force constants are from frozen waves at 8 distinct wavevectors, on a superlattice that is at least 12 Å across.", "The LO–TO splitting is from Born charges and ε∞ found by perturbation theory with r²SCAN.", "The optical frequencies at Γ are without the shift of the longitudinal modes.", "The sums over the modes are given whether or not the crystal survives to each temperature, and leave out anharmonicity and thermal expansion.", "An instability between the calculated wavevectors could be missed, as could a weak one to a uniform strain.", "The Debye temperature is that of a Debye spectrum with the same mean frequency, and can lie far from the usual one, which rests on the sound waves.", "The dispersion's lines are in the reciprocal axes of the conventional cell, and run from Γ up to the wave that doubles the primitive cell. A point with * is interpolated, which is least sure for the lowest branches, and can make a real mode imaginary. At ζ = 0 the longitudinal modes have their shift for that direction.", "Wavevectors q are in the reciprocal axes of the conventional cell.", "The remaining notes are on the crystal's structure and ground state.", "The gap in r²SCAN is typically 20 to 30% too narrow, by our tests."], "values": {"has_imaginary_modes": false, "highest_frequency_cm-1": 2351, "optical_frequencies_at_gamma_cm-1": [38, 43, 50, 54, 61, 67, 73, 76, 82, 84, 85, 89, 92, 92, 94, 96, 102, 109, 110, 111, 112, 113, 115, 125, 132, 133, 135, 144, 148, 154, 160, 160, 161, 465, 468, 468, 478, 796, 796, 811, 813, 905, 905, 905, 906, 1051, 1053, 1061, 1063, 1069, 1072, 1073, 1073, 1169, 1173, 1175, 1182, 1195, 1196, 1198, 1205, 2310, 2312, 2318, 2318, 2337, 2340, 2342, 2345], "highest_longitudinal_frequency_at_gamma_cm-1": 2351, "frequencies_at_zone_boundary_cm-1": {"q = (1/2, 0, 0)": [27, 27, 34, 34, 48, 48, 54, 54, 60, 60, 77, 77, 92, 92, 92, 92, 94, 94, 96, 96, 109, 109, 114, 114, 122, 122, 123, 123, 136, 136, 141, 141, 160, 160, 186, 186, 466, 466, 473, 473, 803, 803, 816, 816, 905, 905, 906, 906, 1053, 1053, 1061, 1061, 1070, 1070, 1073, 1073, 1172, 1172, 1176, 1176, 1196, 1196, 1201, 1201, 2315, 2315, 2323, 2323, 2339, 2339, 2344, 2344], "q = (0, 0, 1/2)": [27, 27, 30, 30, 48, 48, 59, 59, 68, 68, 79, 79, 86, 86, 90, 90, 92, 92, 99, 99, 104, 104, 114, 114, 129, 129, 129, 129, 132, 132, 147, 147, 156, 156, 162, 162, 468, 468, 481, 481, 797, 797, 811, 811, 905, 905, 906, 906, 1056, 1056, 1068, 1068, 1070, 1070, 1073, 1073, 1171, 1171, 1185, 1185, 1196, 1196, 1202, 1202, 2312, 2312, 2317, 2317, 2340, 2340, 2349, 2349], "q = (0, 1/2, 0)": [33, 33, 38, 38, 44, 44, 49, 49, 57, 57, 74, 74, 94, 94, 95, 95, 97, 97, 105, 105, 107, 107, 109, 109, 130, 130, 134, 134, 143, 143, 143, 143, 155, 155, 167, 167, 467, 467, 473, 473, 796, 796, 811, 811, 905, 905, 906, 906, 1053, 1053, 1058, 1058, 1073, 1073, 1074, 1074, 1169, 1169, 1177, 1177, 1199, 1199, 1238, 1238, 2311, 2311, 2317, 2317, 2339, 2339, 2342, 2342], "q = (0, 1/2, 1/2)": [33, 33, 48, 48, 50, 50, 50, 50, 57, 57, 77, 77, 84, 84, 95, 95, 99, 99, 101, 101, 106, 106, 119, 119, 131, 131, 132, 132, 140, 140, 144, 144, 155, 155, 168, 168, 468, 468, 475, 475, 796, 796, 811, 811, 905, 905, 906, 906, 1054, 1054, 1057, 1057, 1073, 1073, 1075, 1075, 1170, 1170, 1176, 1176, 1199, 1199, 1232, 1232, 2311, 2311, 2316, 2316, 2339, 2339, 2344, 2344], "q = (1/2, 0, 1/2)": [39, 39, 40, 40, 49, 49, 50, 50, 67, 67, 73, 73, 88, 88, 91, 91, 96, 96, 100, 100, 102, 102, 119, 119, 122, 122, 123, 123, 136, 136, 141, 141, 165, 165, 172, 172, 471, 471, 475, 475, 805, 805, 809, 809, 905, 905, 906, 906, 1057, 1057, 1063, 1063, 1070, 1070, 1073, 1073, 1174, 1174, 1177, 1177, 1198, 1198, 1200, 1200, 2315, 2315, 2316, 2316, 2341, 2341, 2346, 2346], "q = (1/2, 1/2, 0)": [40, 40, 40, 40, 53, 53, 53, 53, 64, 64, 64, 64, 95, 95, 95, 95, 100, 100, 100, 100, 110, 110, 110, 110, 130, 130, 130, 130, 148, 148, 148, 148, 157, 157, 157, 157, 469, 469, 469, 469, 805, 805, 805, 805, 905, 905, 905, 905, 1055, 1055, 1055, 1055, 1073, 1073, 1073, 1073, 1173, 1173, 1173, 1173, 1214, 1214, 1214, 1214, 2316, 2316, 2316, 2316, 2340, 2340, 2340, 2340], "q = (1/2, 1/2, 1/2)": [49, 49, 49, 49, 53, 53, 53, 53, 66, 66, 66, 66, 89, 89, 89, 89, 98, 98, 98, 98, 114, 114, 114, 114, 130, 130, 130, 130, 151, 151, 151, 151, 155, 155, 155, 155, 470, 470, 470, 470, 805, 805, 805, 805, 905, 905, 905, 905, 1056, 1056, 1056, 1056, 1074, 1074, 1074, 1074, 1172, 1172, 1172, 1172, 1213, 1213, 1213, 1213, 2315, 2315, 2315, 2315, 2341, 2341, 2341, 2341]}, "dispersion_cm-1": {"(ζ, 0, 0)": {"ζ = 0": [0, 0, 0, 38, 43, 51, 54, 61, 67, 73, 76, 82, 84, 85, 89, 92, 92, 94, 96, 103, 109, 110, 111, 112, 115, 116, 125, 131, 133, 135, 144, 148, 160, 160, 161, 203, 465, 468, 468, 478, 796, 811, 813, 817, 905, 905, 905, 906, 1051, 1053, 1061, 1063, 1069, 1072, 1073, 1073, 1169, 1173, 1175, 1182, 1195, 1196, 1198, 1205, 2312, 2318, 2318, 2328, 2337, 2340, 2342, 2345], "ζ = 1/4*": [14, 14, 28, 41, 43, 46, 54, 56, 65, 66, 76, 85, 86, 88, 91, 91, 93, 95, 96, 100, 108, 111, 112, 115, 115, 117, 127, 128, 132, 137, 142, 146, 158, 161, 172, 198, 465, 468, 470, 476, 798, 808, 815, 817, 905, 905, 906, 906, 1052, 1053, 1061, 1063, 1070, 1071, 1073, 1073, 1170, 1173, 1174, 1180, 1195, 1197, 1198, 1204, 2313, 2316, 2320, 2326, 2338, 2340, 2343, 2345], "ζ = 1/2": [27, 27, 34, 34, 48, 48, 54, 54, 60, 60, 77, 77, 92, 92, 92, 92, 94, 94, 96, 96, 109, 109, 114, 114, 122, 122, 123, 123, 136, 136, 141, 141, 160, 160, 186, 186, 466, 466, 473, 473, 803, 803, 816, 816, 905, 905, 906, 906, 1053, 1053, 1061, 1061, 1070, 1070, 1073, 1073, 1172, 1172, 1176, 1176, 1196, 1196, 1201, 1201, 2315, 2315, 2323, 2323, 2339, 2339, 2344, 2344]}, "(0, ζ, 0)": {"ζ = 0": [0, 0, 0, 38, 43, 50, 54, 61, 67, 73, 76, 82, 84, 85, 89, 92, 92, 94, 96, 102, 109, 110, 111, 112, 113, 115, 125, 133, 135, 144, 148, 154, 160, 160, 161, 172, 465, 468, 468, 478, 796, 796, 811, 813, 905, 905, 905, 906, 1051, 1053, 1061, 1063, 1069, 1072, 1073, 1077, 1169, 1173, 1175, 1182, 1195, 1196, 1205, 1257, 2310, 2312, 2318, 2318, 2337, 2340, 2342, 2345], "ζ = 1/4*": [17, 19, 36, 44, 48, 50, 59, 59, 61, 65, 66, 71, 83, 86, 92, 92, 93, 100, 103, 103, 107, 109, 109, 112, 123, 124, 130, 131, 137, 143, 145, 154, 158, 163, 164, 165, 466, 468, 469, 476, 796, 796, 811, 812, 905, 905, 906, 906, 1052, 1055, 1057, 1061, 1072, 1072, 1073, 1076, 1169, 1171, 1175, 1180, 1197, 1197, 1217, 1253, 2310, 2312, 2317, 2318, 2338, 2340, 2341, 2344], "ζ = 1/2": [33, 33, 38, 38, 44, 44, 49, 49, 57, 57, 74, 74, 94, 94, 95, 95, 97, 97, 105, 105, 107, 107, 109, 109, 130, 130, 134, 134, 143, 143, 143, 143, 155, 155, 167, 167, 467, 467, 473, 473, 796, 796, 811, 811, 905, 905, 906, 906, 1053, 1053, 1058, 1058, 1073, 1073, 1074, 1074, 1169, 1169, 1177, 1177, 1199, 1199, 1238, 1238, 2311, 2311, 2317, 2317, 2339, 2339, 2342, 2342]}, "(0, 0, ζ)": {"ζ = 0": [0, 0, 0, 38, 43, 50, 54, 61, 67, 73, 76, 82, 84, 85, 89, 92, 92, 95, 96, 102, 110, 111, 112, 113, 115, 125, 131, 133, 135, 135, 144, 148, 154, 160, 161, 167, 465, 468, 478, 484, 796, 796, 811, 813, 905, 905, 905, 906, 1051, 1061, 1063, 1069, 1070, 1072, 1073, 1073, 1169, 1173, 1182, 1187, 1195, 1196, 1198, 1205, 2310, 2312, 2318, 2318, 2337, 2342, 2345, 2351], "ζ = 1/4*": [14, 16, 29, 37, 40, 51, 53, 62, 67, 71, 78, 82, 84, 85, 90, 91, 92, 95, 97, 101, 105, 108, 112, 115, 120, 126, 132, 133, 133, 134, 145, 148, 155, 158, 161, 166, 466, 468, 479, 483, 797, 797, 811, 812, 905, 905, 906, 906, 1053, 1059, 1066, 1069, 1069, 1072, 1072, 1074, 1170, 1172, 1183, 1186, 1195, 1196, 1199, 1204, 2310, 2312, 2317, 2317, 2338, 2341, 2347, 2350], "ζ = 1/2": [27, 27, 30, 30, 48, 48, 59, 59, 68, 68, 79, 79, 86, 86, 90, 90, 92, 92, 99, 99, 104, 104, 114, 114, 129, 129, 129, 129, 132, 132, 147, 147, 156, 156, 162, 162, 468, 468, 481, 481, 797, 797, 811, 811, 905, 905, 906, 906, 1056, 1056, 1068, 1068, 1070, 1070, 1073, 1073, 1171, 1171, 1185, 1185, 1196, 1196, 1202, 1202, 2312, 2312, 2317, 2317, 2340, 2340, 2349, 2349]}}, "density_of_states": {"bin_width_cm-1": 200, "percent_of_modes": [50, 0, 6, 1, 10, 18, 4, 0, 0, 0, 0, 11]}, "mean_frequency_cm-1": 680, "mean_frequency_by_element_cm-1": {"Rb": 79, "H": 1347, "P": 475, "O": 416}, "debye_temperature_of_the_mean_frequency_K": 1304, "widest_gap_cm-1": 1053, "branch_groups": [{"branches": 36, "range_cm-1": [0, 203], "kinetic_energy_percent": {"O": 41, "Rb": 33, "P": 19}}, {"branches": 4, "range_cm-1": [465, 484], "kinetic_energy_percent": {"O": 73, "P": 25}}, {"branches": 4, "range_cm-1": [796, 817], "kinetic_energy_percent": {"H": 63, "P": 23, "O": 14}}, {"branches": 4, "range_cm-1": [905, 906], "kinetic_energy_percent": {"H": 95}}, {"branches": 8, "range_cm-1": [1051, 1077], "kinetic_energy_percent": {"H": 48, "O": 42}}, {"branches": 4, "range_cm-1": [1169, 1187], "kinetic_energy_percent": {"H": 91}}, {"branches": 4, "range_cm-1": [1195, 1257], "kinetic_energy_percent": {"O": 53, "P": 45}}, {"branches": 4, "range_cm-1": [2310, 2328], "kinetic_energy_percent": {"H": 96}}, {"branches": 4, "range_cm-1": [2337, 2351], "kinetic_energy_percent": {"H": 98}}], "zero_point_energy_meV_per_atom": 126.5, "vibrational_free_energy_meV_per_atom": {"50 K": 126, "100 K": 122, "200 K": 106, "298 K": 84, "600 K": -11, "1000 K": -182}, "vibrational_entropy_J_per_K_mol_atoms": {"50 K": 4.4, "100 K": 10.5, "200 K": 18.6, "298 K": 24.1, "600 K": 35.8, "1000 K": 46.3}, "isochoric_heat_capacity_J_per_K_mol_atoms": {"50 K": 6.8, "100 K": 10.5, "200 K": 12.8, "298 K": 14.6, "600 K": 19.1, "1000 K": 21.9}, "isochoric_specific_heat_at_298_K_J_per_g_K": 0.584, "mean_on_site_force_constant_N_per_m": {"Rb": 38, "H": 140, "P": 919, "O": 330}, "rms_displacement_along_one_axis_at_298_K_Å": {"Rb": 0.178, "H": 0.315, "P": 0.189, "O": 0.209}, "rms_displacement_along_one_axis_at_0_K_Å": {"Rb": 0.057, "H": 0.168, "P": 0.068, "O": 0.085}, "rms_displacement_by_axis_at_298_K_Å": {"Rb": {"a": 0.18, "b": 0.162, "c": 0.191}, "H": {"a": 0.347, "b": 0.294, "c": 0.301}, "P": {"a": 0.207, "b": 0.171, "c": 0.186}, "O": {"a": 0.231, "b": 0.159, "c": 0.229}}}, "structure": {"cell": {"a": 7.887, "b": 6.444, "c": 7.528}, "sites": [["Rb", "4c", 0.1293, 0.25, 0.1394], ["H", "4c", -0.0177, 0.25, 0.5547], ["H", "4c", 0.2613, 0.25, 0.5509], ["P", "4c", 0.1232, 0.25, 0.6725], ["O", "8d", 0.1251, 0.0492, 0.7746]], "relaxed_in": "r²SCAN", "starting_structure": "a measured one from the Crystallography Open Database"}, "ground_state": {"method": "r²SCAN", "program": "dft", "energy_above_hull_meV_per_atom": 37, "magnetic_order": "none"}, "notes_on_the_results": {"notes": ["The zone's boundary is listed only where a wave doubles the cell. The softest mode there has 59% of its kinetic energy on Rb, 20% on O and 20% on P, and moves the atoms mostly along c."]}, "run_times": {"this_property": ["r²SCAN single point, 23 runs (24 atoms, 32 k-points): 12 to 24 s each on 4 vCPUs (AMD EPYC), summing to 7.8 min.", "r²SCAN single point, 72 runs (48 atoms, 16 k-points): 8 to 24 s each on 16 vCPUs, summing to 17 min.", "r²SCAN DFPT permittivity and Born charges with their ground state (24 atoms, 36 k-points, further k-points of its own for the field's response): 16 s on 16 vCPUs (AMD EPYC).", "phonopy, phonon spectrum and thermal properties from given force constants (24 atoms): 7 s on 4 vCPUs (Intel Xeon).", "phonopy, phonon density of states from given force constants (24 atoms): 2 s on 4 vCPUs (Intel Xeon).", "phonopy, phonon dispersion from given force constants (24 atoms): 2 s on 4 vCPUs (Intel Xeon).", "Together these used 5.1 vCPU-hours."]}}